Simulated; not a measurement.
{"formula": "La7Co2Bi3", "space_group": "Cmmm", "property": "electric field gradients and quadrupole couplings", "method": {"name": "r²SCAN+rVV10", "program": "dft", "known_error": "In our tests on 74 crystals, none a known magnet or with a U, 83 quadrupole couplings lay typically 10% from the measured ones, but small ones can be far off, and in four salts with nearly degenerate d orbitals Fe's Mössbauer splittings were mostly 1.6 to 3 times too large."}, "notes": ["The gradients are for atoms at rest. Vzz is the tensor's principal value of largest size. A coupling is the size of eQVzz/h, for the isotope's tabulated quadrupole moment Q (Stone, IAEA, INDC(NDS)-0833, 2021, and for Bi arXiv:2503.19488). A site's number counts its element's sites in the structure's order. The gradients are calculated with harder PAW data than usual, which can change the gradients at elements other than Bi by about a tenth.", "Spin–orbit coupling is left out, which can move the gradients at and beside Bi. In our tests it moved some heavy elements' by next to nothing, and Bi's in Bi₂Se₃ by over half.", "The gradients are those of the magnetic state, whose order, uneven filling of the orbitals or slight distortion can give a site a gradient or an asymmetry that the structure's symmetry forbids. Where it makes a site's atoms differ, the largest is given. An NQR line leaves out the hyperfine field of that order, which would split it.", "The remaining notes are on the crystal's structure and ground state.", "r²SCAN puts the magnetic metals Cr, Fe and Co too low in energy beside many of their compounds, so one that has been made can seem unstable, most of all where that element is among its competing phases."], "caution": "Some of these results are doubtful; see the notes after them.", "structure": {"cell": {"a": 5.234, "b": 27.595, "c": 4.977}, "sites": [["La", "2a", 0, 0, 0], ["La", "4i", 0, 0.2057, 0], ["La", "4i", 0, 0.3994, 0], ["La", "4j", 0, 0.0995, 0.5], ["Co", "4i", 0, 0.1005, 0], ["Bi", "2c", 0.5, 0, 0.5], ["Bi", "4j", 0, 0.3105, 0.5]], "relaxed_in": "r²SCAN+rVV10", "starting_structure": "a calculated one from the Alexandria database"}, "values": {"sites": {"La1": {"Vzz_1e21_V_per_m2": 2.08, "asymmetry": 0.0, "isotope": "139La", "quadrupole_coupling_size_MHz": 10.4, "highest_NQR_line_MHz": 2.23}, "La2": {"Vzz_1e21_V_per_m2": 3.17, "asymmetry": 0.23, "isotope": "139La", "quadrupole_coupling_size_MHz": 15.8, "highest_NQR_line_MHz": 3.37}, "La3": {"Vzz_1e21_V_per_m2": 13.1, "asymmetry": 0.6, "isotope": "139La", "quadrupole_coupling_size_MHz": 65.0, "highest_NQR_line_MHz": 13.4}, "La4": {"Vzz_1e21_V_per_m2": 26.0, "asymmetry": 0.27, "isotope": "139La", "quadrupole_coupling_size_MHz": 130, "highest_NQR_line_MHz": 27.6}, "Co": {"Vzz_1e21_V_per_m2": -7.68, "asymmetry": 0.58, "isotope": "59Co", "quadrupole_coupling_size_MHz": 78.0, "highest_NQR_line_MHz": 16.1}, "Bi1": {"Vzz_1e21_V_per_m2": -7.54, "asymmetry": 0.9, "Vzz_axis": "along c", "isotope": "209Bi", "quadrupole_coupling_size_MHz": 77.0, "highest_NQR_line_MHz": 12.0}, "Bi2": {"Vzz_1e21_V_per_m2": 6.17, "asymmetry": 0.52, "Vzz_axis": "along b", "isotope": "209Bi", "quadrupole_coupling_size_MHz": 63.0, "highest_NQR_line_MHz": 10.3}}}, "ground_state": {"method": "r²SCAN+rVV10", "program": "dft", "energy_above_hull_meV_per_atom": 77, "magnetic_order": "ferromagnetic", "kind_of_order_is_decided_in_this_method": false}, "notes_on_the_results": {"notes": ["By Löwdin's projections, Bi1's p orbital along the axis of Vzz holds 1.29 electrons, and the two across it 1.27 each on average; Bi2's p orbital along the axis of Vzz holds 1.24 electrons, and the two across it 1.27 each on average. These counts move charge from anions to cations, so they compare only between sites with like neighbours, and to about 0.03 electron. In our tests an imbalance of under 0.2 electron followed the gradient poorly.", "At La1, La2, La3, La4 and Co, a coarser mesh of k-points may change the gradient by up to a quarter, or by 0.04 × 10²¹ V/m² where it is small.", "Where the asymmetry is near 1, Vzz's sign and axis say little.", "The remaining notes are on the crystal's structure and ground state.", "The magnetic order is undecided, since a rougher run with opposed spins, which are slight within the atomic spheres, ended near or below parallel spins and wasn't followed up. DFT often gives a metal weak moments that the real one lacks, so this one's may not be real."]}, "run_times": {"this_property": ["r²SCAN+rVV10 single point with electric field gradients, 2 runs (12 atoms, spin-polarised, 800 eV cutoff): 2.4 min (240 k-points) and 3.6 min (528 k-points) on 16 vCPUs.", "r²SCAN+rVV10 single point (12 atoms, 240 k-points, spin-polarised): 99 s on 16 vCPUs (AMD EPYC).", "Together these used 2.0 vCPU-hours."]}}